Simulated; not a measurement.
{"formula": "Ti2CrB6", "space_group": "P6/mmm", "property": "optical response and colour of a metal", "method": {"name": "r²SCAN", "program": "dft", "known_error": "In our tests on 21 metals, its reflectance near 633 nm missed the measured one by 4 percentage points in the median, but by 19 to 28 in copper, TiN and AuAl₂, and in an earlier test by 38 in VN."}, "notes": ["The spectrum is that of independent particles, without local fields or spin–orbit coupling. The free electrons' damping isn't calculated, but taken as 0.1 eV. The transitions between bands are smeared by 0.1 eV, and their lifetimes, which would smooth peaks and dips, are left out.", "A reflectance is a flat surface's at normal incidence, and the colour is that of its mirror reflection in daylight. They and ε are means over polarisations. The film is free-standing and has that mean ε, and the sunlight is AM1.5G. The sphere is far smaller than the wavelength, and a value for a range is a mean over photon energy.", "These are the figures of the magnetic order that is given, and can change much with that order. The plasma energy and colour can be far off if the moments are false.", "The lowest plasmon is taken as the first energy at which ε₁ rises through zero with an ε₂ under 2, or under 5 if that zero is sharp. The strongest peak of energy loss can lie far higher. Over 8 eV ε₁ often grazes zero, so the plasmon can be many eV wide, and another zero could have counted. Its energy hasn't been tested against measurement.", "The remaining notes are on the crystal's structure and ground state.", "r²SCAN puts the magnetic metals Cr, Fe and Co too low in energy beside many of their compounds, so one that has been made can seem unstable, most of all where that element is among its competing phases.", "r²SCAN can give a metal moments that are too large, or that the real one lacks, and can choose the wrong order."], "structure": {"cell": {"a": 5.202, "c": 3.181}, "sites": [["Ti", "2c", "1/3", "2/3", 0], ["Cr", "1a", 0, 0, 0], ["B", "6k", 0.3316, 0, 0.5]], "relaxed_in": "r²SCAN", "starting_structure": "a calculated one from the Alexandria database"}, "values": {"unscreened_plasma_energy_of_free_electrons_eV": 3.37, "polarisation_of_plasmon_and_onset": "none, as they are those of the mean ε", "lowest_plasmon_eV": 23.49, "interband_onset_eV": null, "reflectance_percent": {"450 nm": 50, "550 nm": 52, "633 nm": 53, "650 nm": 54}, "permittivity_at_633_nm": {"ε1": 0.66, "ε2": 20}, "interband_ε2": {"0.5 eV": 61, "0.75 eV": 48, "1 eV": 33, "1.25 eV": 31, "1.5 eV": 34, "2 eV": 20, "3 eV": 13, "5 eV": 9.4}, "colour_CIELAB": {"L*": 77, "a*": -1, "b*": 2, "C*": 3}, "sunlight_absorbed_by_an_opaque_piece_percent": 43, "daylight_through_a_10_nm_film_percent": 23, "width_of_hyperbolic_range_eV": 0.0, "absorption_of_a_small_sphere_in_water_um2_per_um3": {"400 to 700 nm": 15, "700 to 1350 nm": 4.5}, "mean_interband_ε2_from_800_to_2500_nm": 40}, "ground_state": {"method": "r²SCAN", "program": "dft", "energy_above_hull_meV_per_atom": 12, "magnetic_order": "ferromagnetic"}, "notes_on_the_results": {"notes": ["The free electrons' plasma energy is 3.37 eV (3.3 across c and 3.5 along c). The mean ε₁ first rises through zero at 0.59 eV, but with an ε₂ of 64 that is too damped to count as a plasmon. The lowest zero that is sharp, or has little loss, is the plasmon at 23.49 eV.", "The mean ε₂ of the transitions between bands is already over 1 at 0.3 eV, the lowest energy that is looked at, so no onset is given. A clear window, in which it stays under 1 just above the plasmon, is looked for only where the plasmon lies under 5 eV.", "At 633 nm, depending on the polarisation, it reflects 52% across c and 56% along c, a contrast of 4 points.", "The absorption of a small sphere of it in water has no strong, clear peak between 0.5 and 5 eV, but rises to 50 μm² per μm³ by 5 eV. The sphere's plasmon needs ε₁ near −3.5 and a small ε₂.", "From 4.83 eV to 7.33 eV, ε₁ is negative for one polarisation and positive for another, and that is the widest of several such stretches. But to count as hyperbolic it has to be larger in size than ε₂ in both, and no such range is 0.05 eV wide. Within that stretch it comes nearest at 5.41 eV, where ε is 1.3 + 6.8i across c and −1.8 + 9.6i along c."]}, "run_times": {"this_property": ["r²SCAN single point with independent-particle optics (9 atoms, 1,600 k-points, 74 bands, k·p interpolation between the k-points, spin-polarised): 76 s on 4 vCPUs (AMD EPYC)."]}}